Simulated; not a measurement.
{"formula": "Ca2InGa3Al4", "space_group": "P-4m2", "property": "electric field gradients and quadrupole couplings", "method": {"name": "r²SCAN", "program": "dft", "known_error": "In our tests on 74 crystals, 83 quadrupole couplings of various elements lay typically 10% from the measured ones, and within 25% four times in five, though small ones can be far off."}, "notes": ["The gradients are for atoms at rest. Vzz is the tensor's principal value of largest size. A coupling is the size of eQVzz/h, for the isotope's tabulated quadrupole moment Q (Stone, IAEA, INDC(NDS)-0833, 2021). A site's number counts its element's sites in the structure's order.", "Spin–orbit coupling is left out, which can move the gradients at and beside In. In our tests it moved some heavy elements' by next to nothing, and Bi's in Bi₂Se₃ by over half."], "caution": "Some of these results are doubtful; see the notes after them.", "structure": {"cell": {"a": 4.385, "c": 10.954}, "sites": [["Ca", "2g", 0, 0.5, 0.2549], ["In", "1a", 0, 0, 0], ["Ga", "1b", 0.5, 0.5, 0], ["Ga", "2g", 0, 0.5, 0.6315], ["Al", "1c", 0.5, 0.5, 0.5], ["Al", "1d", 0, 0, 0.5], ["Al", "2g", 0, 0.5, 0.8572]], "relaxed_in": "r²SCAN", "starting_structure": "a calculated one from the Alexandria database"}, "values": {"sites": {"Ca": {"Vzz_1e21_V_per_m2": 0.82, "asymmetry": 0.1, "isotope": "43Ca", "quadrupole_coupling_size_MHz": 0.807, "highest_NQR_line_MHz": 0.173}, "In": {"Vzz_1e21_V_per_m2": -9.6, "asymmetry": 0.0, "isotope": "115In", "quadrupole_coupling_size_MHz": 179, "highest_NQR_line_MHz": 29.9}, "Ga1": {"Vzz_1e21_V_per_m2": -5.33, "asymmetry": 0.0, "isotope": "69Ga", "quadrupole_coupling_size_MHz": 22.0, "highest_NQR_line_MHz": 11.0}, "Ga2": {"Vzz_1e21_V_per_m2": -1.64, "asymmetry": 0.01, "isotope": "69Ga", "quadrupole_coupling_size_MHz": 6.78, "highest_NQR_line_MHz": 3.39}, "Al1": {"Vzz_1e21_V_per_m2": -1.39, "asymmetry": 0.0, "Vzz_axis": "along c", "isotope": "27Al", "quadrupole_coupling_size_MHz": 4.93, "highest_NQR_line_MHz": 1.48}, "Al2": {"Vzz_1e21_V_per_m2": -1.46, "asymmetry": 0.0, "Vzz_axis": "along c", "isotope": "27Al", "quadrupole_coupling_size_MHz": 5.16, "highest_NQR_line_MHz": 1.55}, "Al3": {"Vzz_1e21_V_per_m2": -1.22, "asymmetry": 0.74, "Vzz_axis": "along c (towards a neighbouring Ga)", "isotope": "27Al", "quadrupole_coupling_size_MHz": 4.32, "highest_NQR_line_MHz": 1.19}}}, "ground_state": {"method": "r²SCAN", "program": "dft", "energy_above_hull_meV_per_atom": 73, "magnetic_order": "none"}, "notes_on_the_results": {"notes": ["By Löwdin's projections, Al1's p orbital along the axis of Vzz holds 0.76 electrons, and the two across it 0.62 each on average; Al2's p orbital along the axis of Vzz holds 0.76 electrons, and the two across it 0.62 each on average; Al3's p orbital along the axis of Vzz holds 0.75 electrons, and the two across it 0.74 each on average. These counts move charge from anions to cations, so they compare only between sites with like neighbours, and to about 0.03 electron. In our tests an imbalance of under 0.2 electron followed the gradient poorly.", "At Ca, In, Ga1 and Ga2, a coarser mesh of k-points may change the gradient by up to a quarter, or by 0.04 × 10²¹ V/m² where it is small."]}, "run_times": {"this_property": ["r²SCAN single point with electric field gradients (10 atoms, 1,960 k-points): 28 s on 16 vCPUs (AMD EPYC).", "r²SCAN single point with electric field gradients (10 atoms, 864 k-points): 36 s on 4 vCPUs (Intel Xeon).", "r²SCAN single point (10 atoms, 384 k-points): 24 s on 4 vCPUs (Intel Xeon).", "Together these used 11 vCPU-minutes."]}}